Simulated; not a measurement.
{"formula": "NiPdGe", "space_group": "P-62m", "property": "orbital make-up of the electronic states", "method": {"name": "r²SCAN, with Löwdin's projections of the states", "program": "our DFT code", "known_error": "In our tests on 61 crystals, our DFT code and VASP agreed within 0.05 eV on a centre and 1 point on a share nine times in ten, but another choice of orbitals often changes a share by 10 to 60% of itself, and typically moves a centre by 0.1 eV, or by 0.3 for an early metal's d and 0.7 for a metal's p."}, "notes": ["Our DFT code projects the states on free atoms' orbitals, made orthogonal by Löwdin's method, and our own script averages over energy, so counts and shares are approximate.", "A shell's centre is the mean energy of the middle 80% of its filled states, over all its element's atoms, and its marks are the means around their 10% and 90% points. Its count includes its share of the bonds, so a formally empty shell has one too.", "Energies are from the Fermi level, and states are counted down to −12 eV, or −17 for Ge 4s and Ge 4p. A shell may have gaps between its marks, so its centre is a mean and needn't be a level. Weight in a distant band can pull a mark far out, and the centre too.", "Densities of states are of both spins, and are converged to about 5%, except beside narrow peaks and in dips. Those at the Fermi level are averaged over about 0.1 eV, so beside a steep edge they take in its tail.", "The rest of the states lies in shells that aren't named, such as most elements' outer s, or in no orbital, as between the atoms. Most metals' empty p shells aren't projected on, so their neighbours' counts and shares take in part of that weight."], "caution": "The crystal's structure or ground state is in some doubt; see the notes after the results.", "structure": {"cell": {"a": 6.224, "c": 3.586}, "sites": [["Ni", "3f", 0.2524, 0, 0], ["Pd", "3g", 0.5964, 0, 0.5], ["Ge", "1b", 0, 0, 0.5], ["Ge", "2c", "1/3", "2/3", 0]], "relaxed_in": "r²SCAN", "starting_structure": "a calculated one from the Alexandria database"}, "values": {"filled_shells": {"Ni 3d": {"electrons_per_atom": 8.9, "centre_eV": -1.89, "lower_mark_eV": -3.9, "upper_mark_eV": -0.9}, "Pd 4d": {"electrons_per_atom": 9.3, "centre_eV": -3.48, "lower_mark_eV": -5.4, "upper_mark_eV": -1.5}, "Ge 4s": {"electrons_per_atom": 1.4, "centre_eV": -9.68, "lower_mark_eV": -11.1, "upper_mark_eV": -3.6}, "Ge 4p": {"electrons_per_atom": 3.0, "centre_eV": -4.29, "lower_mark_eV": -6.4, "upper_mark_eV": -1.0}}, "states_at_the_fermi_level_per_eV_per_atom": 0.26, "mean_states_per_eV_per_atom_in_ranges_from_the_fermi_level": {"−1.5 to 0 eV": 1.07, "−0.3 to 0 eV": 0.36, "0 to 0.3 eV": 0.21, "0 to 1.5 eV": 0.29}, "shares_at_the_fermi_level_percent": {"Ni 3d": 35, "Ge 4p": 32, "Pd 4d": 18, "Ge 4s": 5, "the rest": 9}, "states_at_the_fermi_level_per_eV_per_atom_of_its_element": {"Ni 3d": 0.28, "Pd 4d": 0.14, "Ge 4s": 0.042, "Ge 4p": 0.25}}, "ground_state": {"method": "r²SCAN", "program": "our DFT code", "energy_above_hull_meV_per_atom": 42, "magnetic_order": "none"}, "notes_on_the_results": {"notes": ["Within 1.5 eV of the Fermi level the density of states, per eV and atom and averaged over about 0.1 eV, is highest (2.66) at the lower end of that range. Within 1.5 eV of the Fermi level it is lowest (0.16) at +0.35 eV.", "The remaining notes are on the crystal's structure and ground state.", "The crystal lies 42 meV per atom above another structure of this formula, one from the Materials Project in space group P4/nmm."]}, "run_times": {"this_property": ["Our DFT code, r²SCAN single point with density of states (9 atoms, 490 k-points, 2,592-point k-mesh for the density of states): 2.8 min on 4 vCPUs (Intel Xeon)."]}}